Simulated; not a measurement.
{"formula": "C4H5N3", "space_group": "C2/c", "property": "effective masses", "method": {"name": "r²SCAN+rVV10 without spin–orbit coupling or phonons, as the bare bands' conductivity masses, averaged over each edge's carriers at 300 K", "program": "The DFT code and BoltzTraP2 26.3.1"}, "notes": ["A carrier's mass is the harmonic mean over directions.", "The distance to the next band is the least at one k-point, among the states within 0.1 eV of the edge.", "Coordinates of k are in the reciprocal axes of the conventional cell.", "The remaining notes are on the crystal's structure and ground state.", "In a crystal of molecules, the gap in r²SCAN+rVV10 was typically 35 to 45% narrower than by G₀W₀ in our tests."], "caution": "The crystal's structure or ground state is in some doubt; see the notes after the results.", "values": {"electron_mass_mₑ": 3.8, "electron_masses_by_direction_mₑ": {"along b": 2.2, "at 13° from the normal to the bc plane": 4.4, "at 13° from c": 8.7}, "electron_density_of_states_mass_mₑ": 5.7, "effective_density_of_conduction_states_at_300_K_per_cm3": 3.4e+20, "conduction_bottom_at": "near k = (0.27, 0, −0.38)", "distance_to_the_next_conduction_band_eV": 0.0, "hole_mass_mₑ": 6.2, "hole_masses_by_direction_mₑ": {"at 12° from the normal to the ab plane": 3.7, "along b": 9.1, "at 12° from a": 9.8}, "hole_density_of_states_mass_mₑ": 7.3, "effective_density_of_valence_states_at_300_K_per_cm3": 4.9e+20, "valence_top_at": "near k = (0, 0.66, 0)", "distance_to_the_next_valence_band_eV": 0.12}, "structure": {"cell": {"a": 7.455, "b": 10.02, "c": 6.499, "beta": 119.75}, "sites": [["C", "4e", 0, 0.0989, 0.25], ["C", "4e", 0, 0.3688, 0.25], ["C", "8f", 0.1382, 0.2928, 0.2089], ["H", "4e", 0, -0.0093, 0.25], ["H", "8f", 0.1162, 0.4455, 0.7461], ["H", "8f", 0.2503, 0.3422, 0.1739], ["N", "4e", 0, 0.503, 0.25], ["N", "8f", 0.1383, 0.1602, 0.2098]], "relaxed_in": "r²SCAN+rVV10", "starting_structure": "a measured one from the Crystallography Open Database"}, "ground_state": {"method": "r²SCAN+rVV10", "program": "dft", "energy_above_hull_meV_per_atom": 179, "magnetic_order": "none"}, "notes_on_the_results": {"notes": ["The remaining notes are on the crystal's structure and ground state.", "Its volume ends 8% smaller than in the measured structure from which it began. The calculation leaves out thermal and zero-point expansion.", "Learned potentials relaxed some other structures of this formula and put them higher, and DFT didn't calculate them, so one may still be lower."], "on_the_method": {"known_error": "We have no test on crystals of molecules or on bands as narrow as its electrons' and holes', whose masses depend strongly on the functional, and whose real carriers often hop as small polarons."}}, "run_times": {"this_property": ["r²SCAN+rVV10 single point with band energies, 5 runs (24 atoms, 45 k-points): from 5 s (bands at 24 k-points) to 15 s (bands at 320 k-points) on 16 vCPUs (AMD EPYC), summing to 55 s.", "r²SCAN+rVV10 single point with band energies (24 atoms, 45 k-points, bands at 1 k-point): 8 s on 4 vCPUs (AMD EPYC).", "BoltzTraP2, band interpolation and Boltzmann transport (24 atoms, 4 bands, 353 irreducible k-points): 8 s on 4 vCPUs (AMD EPYC).", "Together these used 16 vCPU-minutes."]}}